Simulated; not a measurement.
{"formula": "In3PTe3", "space_group": "Pmn2_1", "property": "infrared spectrum", "method": {"name": "r²SCAN+rVV10, from the harmonic vibrations at Γ and the Born charges, with the response to a field in r²SCAN", "program": "dft", "known_error": "In our tests of r²SCAN on 200 measured infrared and Raman lines of 41 crystals, half of the frequencies were within 1.6% and nine in ten within 7%, soft ones worst, but no intensity was compared with a measurement."}, "notes": ["By symmetry, the optical modes are 7A2, seen in Raman spectra alone; and 13A1 + 6B1 + 13B2, seen in both Raman and infrared spectra.", "Only a few kinds of bond are examined in naming a mode's motion, so it may also stretch others.", "The lines are at their harmonic, transverse frequencies. Stability away from Γ wasn't calculated. Intensities are areas, averaged over directions and for a mole of the formula as it's written. A relative one has the largest as 100, and is null where symmetry forbids the line. Brackets give the direction of the field that is absorbed. Only the main shares of the kinetic energy are given.", "The remaining notes are on the crystal's structure and ground state.", "The ground state's two gaps alone don't show whether spin–orbit coupling has inverted the bands."], "caution": "Some of these results are doubtful; see the notes after them.", "structure": {"cell": {"a": 4.305, "b": 17.345, "c": 6.123}, "sites": [["In", "2a", 0, 0.0549, 0], ["In", "2a", 0, 0.57, 0.0327], ["In", "2a", 0, 0.8169, 0.0387], ["P", "2a", 0, 0.9414, 0.2652], ["Te", "2a", 0, 0.1941, 0.2392], ["Te", "2a", 0, 0.4234, 0.2325], ["Te", "2a", 0, 0.6925, 0.3129]], "relaxed_in": "r²SCAN+rVV10", "starting_structure": "a calculated one, made by putting other elements into a structure from the Materials Project or the Crystallography Open Database and relaxing it with the learned potential PET-OMat"}, "values": {"infrared_active_lines": 32, "strongest_line_cm-1": null}, "ground_state": {"method": "r²SCAN+rVV10", "program": "dft", "energy_above_hull_meV_per_atom": 16, "magnetic_order": "none"}, "notes_on_the_results": {"notes": ["In r²SCAN+rVV10 the least direct gap is only 0.23 eV, under our limit of 0.3 eV, below which the response to a field may not be converged. So the spectrum's numbers are only as calculated, and none but the number of lines counts as a value.", "The Born charges, as means over directions and each element's atoms, are 2.72 for In, −2.62 for P and −1.84 for Te. A line's dipole needn't follow from the mean Born charges, since their principal values run from −2.68 to −0.61 for Te.", "The highest longitudinal wave lies at 330 cm⁻¹.", "Spin–orbit coupling may invert the bands, and these values, which leave it out, could then be far off.", "The remaining notes are on the crystal's structure and ground state.", "In r²SCAN+rVV10, a gap as narrow as this crystal's is often half the real one, or less."]}, "run_times": {"this_property": ["r²SCAN+rVV10 finite-difference Γ-point phonons with their ground state (14 atoms, 100 k-points): 3.8 min on 16 vCPUs (AMD EPYC).", "r²SCAN DFPT permittivity and Born charges with their ground state (14 atoms, 100 k-points, further k-points of its own for the field's response): 93 s on 16 vCPUs (AMD EPYC).", "Together these used 85 vCPU-minutes."]}}